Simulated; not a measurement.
{"material": "amorphous TiO₂", "defect": "Ca in place of Ti", "method": "These results are calculated by density functional theory, in the hybrid HSE06 unless a key names another functional. The film is modelled by 6 periodic cells, with no surface, which were chosen from 8 for a low energy and a wide gap. First the learned potential PET-MAD-S 1.6 quenched them from the melt at about 50 K/ps, with springs to keep hot anions from pairing. r²SCAN then aged each by keeping whichever of over 100 local disturbances lowered it, and r²SCAN+rVV10 relaxed it to zero stress. Plain r²SCAN then relaxed its atoms once more. Each site is a random Ti atom of a cell. The film only relaxes about the defect, and isn't melted or annealed with it, so an impurity that was there during growth may be bonded otherwise. Our plane-wave PAW DFT code relaxed each charge at fixed volume and spin, first in r²SCAN (500 eV) from distorted starts and from the neighbouring charges' structures, and then in HSE06 (450 eV) from the best of those, at Γ. Spin–orbit coupling and zero-point motion are left out. Charged cells have Kumagai and Oba's correction, and vertical levels that of Gake et al., both in our own code, with the film's dielectric constants from perturbation theory in r²SCAN, at Γ in one to three of its cells.", "known_error": "In our tests, mostly on vacancies, H and main-group guests in oxides and nitrides, a site's thermodynamic level in HSE06 moved by 0.05 eV in VASP at the same structures (root mean square), by 0.2 in a cell four times as large, and by 0.2 with 60% more starts, which moved a mean of six sites by 0.1. Most hardly moved, and a few by 1 eV or more. Those starts moved HSE06's vertical levels by 0.4 eV, and formation energies in both HSE06 and r²SCAN by 0.2, apart from two sites in Si₃N₄. Where we compared them, HSE06's gaps of such cells lay from about 1.5 eV under measured ones (SiO₂ and AlN) to about 1 over (Nb₂O₅), so whether a level near an edge is in a real film's gap isn't settled.", "check_against_measurements": "In HSE06, eleven vertical levels in amorphous oxides were 0.9 eV from measured absorption, photoemission and detrapping energies (root mean square), which misses our bar of 0.6, though an absorption also has the attraction that these leave out. The error in a change was 1.2 eV, against 2.1 for predicting none. HSE06's thermodynamic levels in two silicate glasses failed against redox potentials in melts: under 80% of pairs were in order, and changes were worse than predicting none. A melt compensates each charge and these cells don't, and the errors follow the defect's charge, by about 1 eV for each unit.", "definitions": "A level is the Fermi level at which two relaxed charges are equal in energy, whatever barrier lies between them. A vertical level keeps the atoms of its first charge, and has no attraction between electron and hole. Each method's edges are its own highest filled and lowest empty levels of the same cell with nothing added. They can be tail states, and they and the film's own traps can lie on the miscoordinated atoms that a fast quench leaves. U is the level at which a charge gains an electron less that at which it loses one. It is given only at sites where every carrier is on or beside the defect, and the spin on the Ca changes in both steps with no bond between anions made or broken, so its mean needn't be the difference of the mean levels. A carrier counts as spread if under about half of it lies in a sphere of 15 atoms' volume. So small a cell can't hold a shallow, hydrogen-like state. A state with no unpaired electron is spin-restricted. Each method has its own state of each charge, which is the lowest that it found, except that one with a spread carrier has to be 0.7 eV lower to count, and one with a carrier trapped elsewhere 0.5 eV. Charges that weren't tried can be lower, as the film itself can trap further carriers. A bond is any contact within 0.45 Å of the covalent radii's sum that no third atom bridges at over 80°. Formation energies have the Fermi level at the method's own valence edge, and exchange atoms with fcc Ca and ω-Ti. They leave out what the glass itself gained, where undoing the defect shows a gain. If the Ca held all the change, its formal valence would be the charge plus 4. An atom's spin or share is that in its Voronoi cell.", "charges_tried": ["0", "−1", "−2"], "site": "1 of 6", "place_angstrom": [8.93, 7.76, 8.34], "bonds_of_the_Ti_that_was_there_in_r2scan": "O at 1.79, O at 1.83, O at 1.89, O at 1.92, O at 2.03 Å", "the_host_cells_atoms_by_number_of_bonds_in_r2scan": {"O": {"2": 14, "3": 55, "4": 3}, "Ti": {"4": 1, "5": 11, "6": 22, "7": 2}}, "structure_before_relaxing_made_from_the_r2scan_host": {"lattice_angstrom": [[10.664, 0.099, 0.021], [0.099, 10.546, 0.112], [0.021, 0.118, 11.075]], "positions_angstrom": {"O1": [8.8, 3.4, 10.56], "O2": [9.72, 7.33, 10.16], "O3": [4.75, 6.49, 8.78], "O4": [3.1, 1.81, 10.62], "O5": [5.94, 9.86, 2.09], "O6": [5.13, 2.06, 8.07], "O7": [6.82, 10.5, 8.27], "O8": [3.29, 4.92, 2.75], "O9": [7.16, 10.32, 5.16], "O10": [10.29, 5.09, 1.02], "O11": [1.79, 2.48, 8.04], "O12": [2.86, 7.14, 7.31], "O13": [4.77, 0.85, 5.67], "O14": [10.26, 10.37, 5.11], "O15": [7.7, 7.9, 4.35], "O16": [4.46, 7.49, 2.28], "O17": [3.17, 9.18, 0.49], "O18": [6.52, 1.99, 11.0], "O19": [8.03, 10.03, 11.21], "O20": [10.56, 7.24, 7.83], "O21": [1.97, 7.42, 9.89], "O22": [2.68, 9.36, 2.98], "O23": [3.44, 0.05, 8.22], "O24": [3.84, 6.53, 4.94], "O25": [1.55, 10.35, 9.68], "O26": [4.18, 1.03, 3.21], "O27": [5.15, 9.0, 4.48], "O28": [8.65, 10.0, 3.05], "O29": [1.54, 6.83, 1.8], "O30": [9.84, 3.79, 7.91], "O31": [1.67, 1.27, 3.7], "O32": [7.6, 3.96, 4.65], "O33": [9.68, 2.14, 3.57], "O34": [9.09, 7.87, 1.73], "O35": [2.23, 4.7, 11.14], "O36": [9.08, 6.11, 3.54], "O37": [8.79, 5.57, 6.03], "O38": [9.51, 9.46, 8.94], "O39": [1.17, 9.17, 7.6], "O40": [0.3, 9.16, 2.86], "O41": [4.83, 3.27, 4.34], "O42": [8.1, 3.45, 1.87], "O43": [4.47, 4.78, 6.66], "O44": [0.3, 9.07, 0.34], "O45": [8.47, 1.62, 6.17], "O46": [6.2, 7.94, 11.08], "O47": [2.41, 3.32, 5.16], "O48": [3.74, 4.14, 9.2], "O49": [6.92, 1.63, 3.42], "O50": [5.19, 10.28, 10.47], "O51": [0.47, 2.68, 10.43], "O52": [5.61, 3.86, 1.54], "O53": [7.49, 5.64, 0.33], "O54": [6.21, 4.44, 9.73], "O55": [10.56, 7.53, 4.98], "O56": [2.18, 8.62, 5.2], "O57": [6.32, 6.72, 5.97], "O58": [9.71, 1.13, 1.04], "O59": [5.24, 8.75, 7.02], "O60": [1.5, 4.92, 8.7], "O61": [6.12, 5.5, 3.34], "O62": [4.41, 6.05, 11.19], "O63": [0.78, 4.79, 3.56], "O64": [0.85, 3.05, 1.94], "O65": [8.29, 8.88, 6.92], "O66": [8.31, 1.38, 9.09], "O67": [10.45, 3.67, 5.52], "O68": [1.2, 5.61, 6.14], "O69": [10.38, 1.09, 7.86], "O70": [7.39, 6.85, 8.74], "O71": [2.15, 0.57, 5.9], "O72": [7.06, 3.81, 7.34], "Ti73": [9.82, 2.92, 1.1], "Ti74": [3.1, 5.91, 9.79], "Ti75": [6.64, 3.42, 3.13], "Ti76": [5.33, 3.8, 8.12], "Ti77": [3.32, 10.65, 10.24], "Ti78": [4.73, 5.55, 1.94], "Ti79": [7.44, 5.97, 4.61], "Ti80": [0.98, 4.05, 7.27], "Ti81": [3.41, 1.68, 4.71], "Ti82": [3.72, 8.1, 3.95], "Ti83": [9.38, 8.11, 3.58], "Ti84": [5.81, 10.7, 3.7], "Ti85": [1.64, 8.59, 1.57], "Ti86": [0.62, 2.85, 3.87], "Ti87": [0.65, 8.61, 9.5], "Ti88": [4.6, 6.89, 6.95], "Ti89": [1.29, 10.05, 4.34], "Ti90": [9.83, 2.5, 9.2], "Ti91": [6.24, 6.41, 10.04], "Ti92": [1.54, 0.41, 7.6], "Ti93": [1.39, 4.95, 1.73], "Ti94": [1.28, 7.54, 6.52], "Ti95": [9.12, 6.42, 0.58], "Ti96": [3.77, 4.58, 4.9], "Ti97": [5.05, 0.29, 7.38], "Ti98": [10.35, 5.62, 4.93], "Ti99": [9.4, 9.91, 1.3], "Ti100": [5.06, 8.83, 0.93], "Ti101": [8.68, 0.77, 4.37], "Ti102": [2.23, 3.2, 9.84], "Ti103": [8.46, 3.6, 6.33], "Ti104": [6.75, 8.65, 5.86], "Ti105": [7.0, 3.58, 0.18], "Ti106": [6.84, 0.49, 10.09], "Ti107": [8.76, 10.77, 7.73], "Ca108": [8.93, 7.76, 8.34]}}, "gap_in_hse06_ev": 4.27, "gap_in_r2scan_ev": 3.01, "levels": [{"charges": "0/−1", "above_valence_edge_in_hse06_ev": 2.6, "below_conduction_edge_in_hse06_ev": 1.67, "above_valence_edge_in_r2scan_ev": 1.66, "notes_on_hse06": ["Here the spin changes on the atoms beside the Ca, and hardly on the Ca itself."]}, {"charges": "−1/−2", "above_valence_edge_in_hse06_ev": 1.0, "below_conduction_edge_in_hse06_ev": 3.27, "above_valence_edge_in_r2scan_ev": 0.37, "notes_on_hse06": ["Here the spin changes on the atoms beside the Ca, and hardly on the Ca itself."]}, {"charges": "0/−2", "above_valence_edge_in_hse06_ev": 1.8, "below_conduction_edge_in_hse06_ev": 2.47, "above_valence_edge_in_r2scan_ev": 1.02}], "vertical_levels": [{"from_charge": "−1", "to_charge": "−2", "above_valence_edge_in_hse06_ev": 2.9, "below_conduction_edge_in_hse06_ev": 1.37}], "states_in_hse06": [{"charge": "0", "unpaired_electrons": 0, "carriers": "on or beside the defect", "lowest_of_the_charges_tried_at_fermi_levels": "below 1.80 eV", "formation_energy_in_r2scan_ev": 3.15, "bonds_of_the_added_Ca": "O at 2.23, O at 2.36, O at 2.37, O at 2.40, O at 2.41, O at 2.42 Å", "new_bonds_between_anions": ["O20–O60 at 1.42 Å"], "other_minima": [{"uncorrected_energy_over_this_in_hse06_ev": 0.11, "unpaired_electrons": 0}], "unpaired_electrons_tried_in_either_method": [0, 2], "starts": {"HSE06": 2, "r²SCAN": 25}, "largest_force_ev_per_angstrom": 0.052, "relaxed_positions_of_atoms_that_moved_over_0.15_angstrom": {"O2": [9.84, 7.2, 10.16], "O3": [4.43, 6.78, 9.09], "O5": [5.84, 10.01, 2.05], "O6": [5.01, 2.09, 8.27], "O7": [6.9, 10.65, 8.34], "O8": [3.14, 4.66, 2.31], "O9": [7.09, 10.46, 4.97], "O11": [1.44, 2.65, 8.31], "O12": [3.34, 7.2, 6.87], "O13": [4.79, 1.02, 5.85], "O20": [11.18, 6.65, 7.91], "O21": [1.93, 7.37, 10.03], "O24": [3.77, 6.25, 4.29], "O26": [4.04, 1.13, 3.42], "O30": [9.76, 3.69, 7.81], "O31": [1.62, 1.45, 3.9], "O33": [9.51, 2.13, 3.59], "O35": [2.01, 4.66, 11.05], "O38": [9.59, 9.26, 8.82], "O39": [1.16, 8.86, 7.57], "O41": [4.34, 3.48, 4.56], "O43": [4.67, 4.99, 6.87], "O47": [2.4, 3.25, 5.96], "O48": [3.47, 4.25, 9.12], "O49": [6.7, 1.79, 3.31], "O53": [7.53, 5.66, 0.14], "O54": [6.02, 4.47, 9.78], "O56": [2.2, 8.55, 5.05], "O59": [5.45, 8.92, 7.1], "O60": [1.14, 5.36, 8.33], "O62": [4.38, 5.98, 11.36], "O65": [8.25, 9.06, 6.72], "O66": [8.59, 1.23, 9.22], "O68": [1.53, 5.53, 5.88], "O69": [10.47, 0.94, 7.71], "O70": [6.75, 6.85, 8.54], "O71": [2.19, 0.39, 5.9], "Ti73": [9.84, 2.93, 0.91], "Ti74": [3.06, 5.9, 10.04], "Ti75": [6.83, 3.54, 3.0], "Ti78": [4.63, 5.54, 2.16], "Ti80": [0.96, 3.93, 7.02], "Ti81": [3.39, 1.83, 4.94], "Ti84": [5.7, 10.84, 3.64], "Ti86": [0.44, 2.81, 3.76], "Ti87": [0.55, 8.46, 9.62], "Ti88": [5.16, 7.12, 7.39], "Ti90": [10.01, 2.4, 9.06], "Ti91": [6.04, 6.46, 10.17], "Ti92": [1.51, 0.05, 7.57], "Ti94": [1.68, 7.38, 6.44], "Ti96": [3.53, 4.8, 5.44], "Ti102": [2.23, 3.13, 9.97], "Ti104": [6.8, 8.8, 5.69], "Ti107": [8.86, 10.54, 7.85], "Ca108": [8.87, 7.13, 7.94]}}, {"charge": "−1", "unpaired_electrons": 1, "carriers": "on or beside the defect", "formation_energy_in_r2scan_ev": 4.81, "correction_included_in_hse06_ev": -0.02, "bonds_of_the_added_Ca": "O at 2.20, O at 2.27, O at 2.33, O at 2.39, O at 2.40, O at 2.49 Å", "atoms_with_most_spin": [{"atom": "O20", "spin": 0.74, "from_the_added_atom_angstrom": 2.3, "bonds": "Ti at 1.96, Ti at 2.05, Ca at 2.27 Å"}, {"atom": "O39", "spin": 0.2, "from_the_added_atom_angstrom": 3.7, "bonds": "Ti at 1.87, Ti at 1.96, Ti at 2.17 Å"}], "other_minima": [{"uncorrected_energy_over_this_in_hse06_ev": 0.41, "unpaired_electrons": 1}], "unpaired_electrons_tried_in_either_method": [1], "starts": {"HSE06": 3, "r²SCAN": 13}, "largest_force_ev_per_angstrom": 0.013, "relaxed_positions_of_atoms_that_moved_over_0.15_angstrom": {"O2": [9.77, 7.15, 10.14], "O3": [4.38, 6.68, 9.11], "O4": [3.0, 1.69, 10.67], "O5": [5.81, 10.0, 2.08], "O6": [5.2, 2.02, 8.25], "O8": [3.17, 4.72, 2.41], "O9": [7.08, 10.44, 4.99], "O11": [1.64, 2.35, 8.17], "O12": [3.24, 7.24, 7.02], "O13": [4.77, 0.98, 5.84], "O20": [11.02, 7.3, 7.93], "O21": [1.88, 7.31, 10.03], "O24": [3.66, 6.35, 4.5], "O25": [1.53, 10.19, 9.62], "O26": [4.06, 1.17, 3.41], "O31": [1.63, 1.45, 3.87], "O35": [2.11, 4.61, 11.1], "O39": [1.12, 9.06, 7.49], "O41": [4.5, 3.47, 4.6], "O43": [4.68, 4.98, 6.93], "O47": [2.42, 3.34, 5.85], "O49": [6.78, 1.75, 3.35], "O59": [5.39, 8.89, 7.07], "O62": [4.4, 5.91, 11.32], "O65": [8.23, 9.04, 6.74], "O66": [8.42, 1.29, 9.2], "O70": [6.65, 6.89, 8.57], "Ti73": [9.88, 2.92, 0.93], "Ti74": [2.89, 5.83, 9.86], "Ti75": [6.84, 3.52, 3.04], "Ti80": [1.05, 3.91, 7.17], "Ti81": [3.41, 1.83, 4.95], "Ti84": [5.71, 10.83, 3.67], "Ti86": [0.45, 2.83, 3.81], "Ti87": [0.53, 8.49, 9.5], "Ti88": [5.1, 7.08, 7.4], "Ti91": [5.99, 6.43, 10.21], "Ti94": [1.63, 7.48, 6.45], "Ti96": [3.64, 4.75, 5.42], "Ti104": [6.77, 8.76, 5.7], "Ti107": [8.78, 10.52, 7.88], "Ca108": [8.75, 7.14, 7.98]}}, {"charge": "−2", "unpaired_electrons": 0, "lowest_of_the_charges_tried_at_fermi_levels": "above 1.80 eV", "formation_energy_in_r2scan_ev": 5.19, "correction_included_in_hse06_ev": -0.04, "bonds_of_the_added_Ca": "O at 2.27, O at 2.31, O at 2.35, O at 2.37, O at 2.38, O at 2.55 Å", "other_minima": [{"uncorrected_energy_over_this_in_hse06_ev": 0.34, "unpaired_electrons": 0}], "unpaired_electrons_tried_in_either_method": [0, 2], "starts": {"HSE06": 2, "r²SCAN": 11}, "largest_force_ev_per_angstrom": 0.015, "relaxed_positions_of_atoms_that_moved_over_0.15_angstrom": {"O2": [9.68, 7.06, 10.19], "O3": [4.35, 6.62, 9.09], "O4": [2.78, 1.48, 10.57], "O5": [5.77, 10.0, 2.09], "O7": [6.83, 10.42, 8.41], "O8": [3.16, 4.63, 2.41], "O9": [7.1, 10.38, 5.01], "O11": [1.69, 2.31, 8.06], "O12": [3.22, 7.32, 7.0], "O14": [10.11, 10.49, 5.08], "O16": [4.69, 7.29, 2.28], "O17": [3.06, 8.95, 0.27], "O20": [11.14, 7.52, 8.0], "O21": [1.82, 7.06, 10.21], "O22": [3.14, 9.13, 2.6], "O24": [3.74, 6.22, 4.48], "O25": [1.58, 9.76, 9.24], "O26": [4.03, 1.16, 3.31], "O31": [1.54, 1.37, 3.89], "O33": [9.5, 2.19, 3.5], "O35": [2.11, 4.46, 11.1], "O38": [9.5, 9.29, 9.01], "O39": [0.98, 9.42, 6.66], "O40": [0.53, 9.2, 3.01], "O41": [4.66, 3.39, 4.57], "O43": [4.7, 4.97, 6.97], "O45": [8.4, 1.74, 6.05], "O46": [5.91, 8.01, 11.14], "O47": [2.47, 3.39, 5.74], "O48": [3.79, 3.86, 9.3], "O56": [2.3, 8.54, 4.88], "O59": [5.4, 8.86, 7.05], "O60": [1.67, 4.79, 8.57], "O61": [6.29, 5.43, 3.31], "O62": [4.39, 5.81, 11.32], "O65": [8.25, 8.96, 6.79], "O66": [8.35, 1.27, 9.2], "O70": [6.65, 6.92, 8.57], "O72": [7.17, 3.82, 7.45], "Ti73": [9.87, 2.92, 0.92], "Ti74": [2.92, 5.7, 9.91], "Ti75": [6.85, 3.47, 3.06], "Ti76": [5.45, 3.76, 8.24], "Ti77": [3.3, 10.41, 10.1], "Ti78": [4.7, 5.38, 2.02], "Ti80": [1.09, 3.9, 7.13], "Ti81": [3.41, 1.82, 4.86], "Ti82": [3.82, 7.99, 3.9], "Ti84": [5.66, 10.78, 3.71], "Ti86": [0.43, 2.78, 3.77], "Ti87": [0.47, 8.19, 9.63], "Ti88": [5.08, 7.06, 7.4], "Ti89": [1.22, 10.12, 4.82], "Ti91": [5.96, 6.49, 10.22], "Ti94": [1.57, 7.53, 6.44], "Ti96": [3.79, 4.67, 5.39], "Ti100": [4.78, 8.83, 1.14], "Ti102": [2.24, 3.01, 9.78], "Ti104": [6.82, 8.7, 5.72], "Ti107": [8.81, 10.43, 7.95], "Ca108": [8.84, 7.06, 7.96]}}]}